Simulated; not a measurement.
{"formula": "Pd6CuZn", "space_group": "P4/mmm", "property": "Bader charges", "method": {"name": "r²SCAN, with Bader's analysis of the density", "program": "our DFT code", "known_error": "In our tests on over 100 crystals, our DFT code's and VASP's mean charges of an element differed by 0.01 e in the median, and by about 0.3 e at most, in perchlorates, where our DFT code's match a calculation with all the electrons."}, "notes": ["Sites are numbered by element in the order of the structure's list, and are given only where an element's atoms differ by 0.05 e or more.", "A Bader charge is not an oxidation state: in a salt it's usually smaller, and in an alloy it also counts how the atoms share the space.", "Our own script averages the atoms' charges, and gives any maximum of the density on a bond between two like atoms of a non-metal or metalloid to those atoms.", "Electrons between the atoms, as in an electride, count as an atom's unless the density has a maximum there."], "structure": {"cell": {"a": 3.873, "c": 7.639}, "sites": [["Pd", "1a", 0, 0, 0], ["Pd", "1b", 0, 0, 0.5], ["Pd", "4i", 0, 0.5, 0.2487], ["Cu", "1c", 0.5, 0.5, 0], ["Zn", "1d", 0.5, 0.5, 0.5]], "relaxed_in": "r²SCAN", "starting_structure": "a calculated one from the Alexandria database"}, "values": {"mean_charges_e": {"Pd": -0.15, "Cu": 0.32, "Zn": 0.59}, "charges_of_unlike_sites_e": {"Pd1": -0.12, "Pd2": -0.18, "Pd3": -0.15}, "mean_basin_volumes_Å3": {"Pd": 15.4, "Cu": 11.2, "Zn": 11.0}}, "ground_state": {"method": "r²SCAN", "program": "our DFT code", "energy_above_hull_meV_per_atom": 25, "magnetic_order": "none"}, "run_times": {"this_property": ["Our DFT code, r²SCAN single point with Bader charges (8 atoms, 810 k-points): 25 s on 4 vCPUs (AMD EPYC)."]}}